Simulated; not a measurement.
{"formula": "CdZnTe2", "space_group": "P-4m2", "property": "surface energy and band edges", "of": {"face": "(0 0 1)", "termination": "half a plane of Zn, with Te at 1.46 Å beneath it as cut"}, "method": {"name": "r²SCAN+rVV10 on a slab, with HSE06 for the band edges that are marked so", "program": "dft", "known_error": "In our tests on ten faces, ionisation energies were on average 0.4 eV off in HSE06 and 0.8 in r²SCAN, and up to 1.1 and 1.7 too low (MgO), and seven faces' affinities 0.3 and 0.4 eV off on average, and up to 0.9 and 1.2; the surface energy is untested."}, "notes": ["The cut leaves half of one plane on each side, and a face that ends in a whole plane can have very different values.", "The cut breaks 10.2 Zn–Te (2.65 Å) bonds per nm², for the two new faces together.", "The slab is bare and stoichiometric. A learned potential (PET-OMat) chose its cut and starting positions, from which r²SCAN+rVV10 relaxed it, with its middle held. A reconstruction may have been missed.", "The remaining notes are on the crystal's structure and ground state.", "The gap in r²SCAN+rVV10 is typically 20 to 30% too narrow, by our tests.", "With spin–orbit coupling a gap in r²SCAN+rVV10 is usually too narrow, so it needn't be nearer the real one than the gap without."], "caution": "Some of these results are doubtful; see the notes after them.", "structure": {"cell": {"a": 4.436, "c": 6.346}, "sites": [["Cd", "1a", 0, 0, 0], ["Zn", "1c", 0.5, 0.5, 0.5], ["Te", "2g", 0, 0.5, 0.2705]], "relaxed_in": "r²SCAN+rVV10", "starting_structure": "an ordered model of a disordered alloy, made by putting other elements into a structure from the Materials Project or the Crystallography Open Database and relaxing it with the learned potential PET-OMat", "slab": {"atoms": 24, "thickness_A": 19.0, "surface_cell": {"a": 6.27, "b": 6.27, "gamma": 90.0}}}, "values": {"surface_energy_J_per_m2": 0.47, "ionisation_energy_eV": 5.25, "electron_affinity_eV": 3.88, "ionisation_energy_hse06_eV": 5.47, "electron_affinity_hse06_eV": 3.65, "gap_at_face_eV": 1.38, "tensile_surface_stress_averaged_over_directions_N_per_m": 0.0, "outer_atoms_move_out_from_slab_middle_A": {"Zn": -1.37}}, "ground_state": {"method": "r²SCAN+rVV10", "program": "dft", "energy_above_hull_meV_per_atom": 12, "magnetic_order": "none"}, "notes_on_the_results": {"notes": ["Relaxing moves Zn atoms by up to 1.4 Å, so the values are of a face that has rearranged, and may no longer end as it was cut.", "The values leave out spin–orbit coupling, which takes the crystal's gap from 1.38 to 1.11 eV, and can move both band edges.", "Another cut of this face gives 0.54 J/m².", "The remaining notes are on the crystal's structure and ground state.", "Another structure of this formula, one from the Materials Project in space group I-42d, lies 8 meV per atom below the crystal."]}, "run_times": {"this_property": ["The learned potential PET-OMat, first guess at the structure, which DFT may not use (4 atoms): 9 s on 4 vCPUs (AMD EPYC).", "The learned potential PET-OMat, screening and relaxations of candidate slabs, 3 runs (at most 128 atoms): from 17 s (1 face) to 1.7 min (12 faces) on 16 vCPUs (Intel Xeon), summing to 2.5 min.", "r²SCAN+rVV10 single point, 3 runs (cell with vacuum): from 23 s (24 atoms, 20 k-points) to 37 s (40 atoms, 12 k-points) on 16 vCPUs (AMD EPYC), summing to 86 s.", "r²SCAN+rVV10 single point, 13 runs: from 8 s (4 atoms, 120 k-points) to 2.1 min (28 atoms, 12 k-points, cell with vacuum) on 4 vCPUs, summing to 6.9 min.", "r²SCAN+rVV10 relaxation in a fixed cell, 2 runs (16 atoms, cell with vacuum): 34 s (9 k-points, 5 steps) and 83 s (12 k-points, 4 steps) on 4 vCPUs (Intel Xeon).", "r²SCAN+rVV10 relaxation in a fixed cell, 5 runs (cell with vacuum): from 12 s (16 atoms, 9 k-points, 5 steps) to 39 s (24 atoms, 12 k-points, 5 steps) on 16 vCPUs (AMD EPYC), summing to 2.0 min.", "r²SCAN+rVV10 relaxation in a fixed cell (28 atoms, 6 k-points, cell with vacuum, 4 steps): 4 s on one H100 GPU.", "r²SCAN+rVV10 single point with band energies, 4 runs (cell with vacuum): from 18 s (24 atoms, 16 k-points, bands at 10 k-points) to 71 s (40 atoms, 12 k-points, bands at 16 k-points) on 16 vCPUs (AMD EPYC), summing to 2.7 min.", "r²SCAN+rVV10 single point with band energies, 2 runs (4 atoms, bands at 1 k-point): 5 s (64 k-points) and 6 s (108 k-points) on 4 vCPUs (AMD EPYC).", "HSE06 single point with band energies (4 atoms, 108 k-points, bands at 2 k-points): 11 s on 16 vCPUs (AMD EPYC).", "HSE06 single point, 4 runs (cell with vacuum): from 99 s (16 atoms, 4 k-points) to 14 min (28 atoms, 4 k-points) on 16 vCPUs (AMD EPYC), summing to 20 min.", "Together these used 8.3 vCPU-hours and 4 s of an H100.", "These runs were for 4 cuts of its faces together."]}}